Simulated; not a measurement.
{"formula": "C14H13N4O6V", "space_group": "P-1", "property": "electric field gradients and quadrupole couplings", "method": {"name": "r²SCAN+rVV10", "program": "dft", "known_error": "In our tests on 74 crystals, 83 quadrupole couplings of various elements lay typically 10% from the measured ones, and within 25% four times in five, though small ones can be far off."}, "notes": ["The gradients are for atoms at rest. Vzz is the tensor's principal value of largest size. A coupling is the size of eQVzz/h, for the isotope's tabulated quadrupole moment Q (Stone, IAEA, INDC(NDS)-0833, 2021). A site's number counts its element's sites in the structure's order.", "Our tests had no ²H, and no ¹⁴N in a molecule. Where water or a CH₃, NH₃ or NH₄ group turns, a measured coupling is an average, and can be far smaller."], "caution": "Some of these results are doubtful; see the notes after them.", "values": {"sites": {"V": {"Vzz_1e21_V_per_m2": -4.59, "asymmetry": 0.46, "Vzz_axis": "at 60° to its shortest bond (to O)", "isotope": "51V", "quadrupole_coupling_size_MHz": 5.77, "highest_NQR_line_MHz": 1.21}, "C1": {"Vzz_1e21_V_per_m2": 4.51, "asymmetry": 0.12}, "C2": {"Vzz_1e21_V_per_m2": 3.48, "asymmetry": 0.6}, "C3": {"Vzz_1e21_V_per_m2": -2.63, "asymmetry": 0.58}, "C4": {"Vzz_1e21_V_per_m2": 1.57, "asymmetry": 0.64}, "C5": {"Vzz_1e21_V_per_m2": 3.9, "asymmetry": 0.14}, "C6": {"Vzz_1e21_V_per_m2": -2.57, "asymmetry": 0.35}, "C7": {"Vzz_1e21_V_per_m2": 2.49, "asymmetry": 0.42}, "C8": {"Vzz_1e21_V_per_m2": 2.05, "asymmetry": 0.69}, "C9": {"Vzz_1e21_V_per_m2": -3.45, "asymmetry": 0.16}, "C10": {"Vzz_1e21_V_per_m2": 2.57, "asymmetry": 0.15}, "C11": {"Vzz_1e21_V_per_m2": 3.29, "asymmetry": 0.31}, "C12": {"Vzz_1e21_V_per_m2": 2.09, "asymmetry": 0.41}, "C13": {"Vzz_1e21_V_per_m2": 3.93, "asymmetry": 0.02}, "C14": {"Vzz_1e21_V_per_m2": 1.97, "asymmetry": 0.33}, "O1": {"Vzz_1e21_V_per_m2": -22.0, "asymmetry": 0.72, "isotope": "17O", "quadrupole_coupling_size_MHz": 13.6, "highest_NQR_line_MHz": 3.77}, "O2": {"Vzz_1e21_V_per_m2": 1.97, "asymmetry": 0.52, "isotope": "17O", "quadrupole_coupling_size_MHz": 1.22, "highest_NQR_line_MHz": 0.348}, "O3": {"Vzz_1e21_V_per_m2": 12.7, "asymmetry": 0.54, "isotope": "17O", "quadrupole_coupling_size_MHz": 7.87, "highest_NQR_line_MHz": 2.25}, "O4": {"Vzz_1e21_V_per_m2": 12.2, "asymmetry": 0.33, "isotope": "17O", "quadrupole_coupling_size_MHz": 7.55, "highest_NQR_line_MHz": 2.22}, "O5": {"Vzz_1e21_V_per_m2": -21.4, "asymmetry": 0.82, "isotope": "17O", "quadrupole_coupling_size_MHz": 13.2, "highest_NQR_line_MHz": 3.6}, "O6": {"Vzz_1e21_V_per_m2": 12.2, "asymmetry": 0.24, "isotope": "17O", "quadrupole_coupling_size_MHz": 7.52, "highest_NQR_line_MHz": 2.23}, "N1": {"Vzz_1e21_V_per_m2": 5.09, "asymmetry": 0.9, "isotope": "14N", "quadrupole_coupling_size_MHz": 2.52, "highest_NQR_line_MHz": 2.45}, "N2": {"Vzz_1e21_V_per_m2": 8.26, "asymmetry": 0.85, "isotope": "14N", "quadrupole_coupling_size_MHz": 4.08, "highest_NQR_line_MHz": 3.93}, "N3": {"Vzz_1e21_V_per_m2": -2.09, "asymmetry": 0.37, "isotope": "14N", "quadrupole_coupling_size_MHz": 1.03, "highest_NQR_line_MHz": 0.87}, "N4": {"Vzz_1e21_V_per_m2": -4.85, "asymmetry": 0.2, "isotope": "14N", "quadrupole_coupling_size_MHz": 2.4, "highest_NQR_line_MHz": 1.92}, "H1": {"Vzz_1e21_V_per_m2": 2.66, "asymmetry": 0.08, "isotope": "2H", "quadrupole_coupling_size_MHz": 0.184, "highest_NQR_line_MHz": 0.142}, "H2": {"Vzz_1e21_V_per_m2": 2.71, "asymmetry": 0.08, "isotope": "2H", "quadrupole_coupling_size_MHz": 0.187, "highest_NQR_line_MHz": 0.144}, "H3": {"Vzz_1e21_V_per_m2": 2.7, "asymmetry": 0.07, "isotope": "2H", "quadrupole_coupling_size_MHz": 0.187, "highest_NQR_line_MHz": 0.143}, "H4": {"Vzz_1e21_V_per_m2": 2.69, "asymmetry": 0.06, "isotope": "2H", "quadrupole_coupling_size_MHz": 0.186, "highest_NQR_line_MHz": 0.142}, "H5": {"Vzz_1e21_V_per_m2": 2.8, "asymmetry": 0.04, "isotope": "2H", "quadrupole_coupling_size_MHz": 0.194, "highest_NQR_line_MHz": 0.147}, "H6": {"Vzz_1e21_V_per_m2": 2.76, "asymmetry": 0.08, "isotope": "2H", "quadrupole_coupling_size_MHz": 0.191, "highest_NQR_line_MHz": 0.147}, "H7": {"Vzz_1e21_V_per_m2": 2.88, "asymmetry": 0.06, "isotope": "2H", "quadrupole_coupling_size_MHz": 0.199, "highest_NQR_line_MHz": 0.152}, "H8": {"Vzz_1e21_V_per_m2": 2.77, "asymmetry": 0.08, "isotope": "2H", "quadrupole_coupling_size_MHz": 0.192, "highest_NQR_line_MHz": 0.147}, "H9": {"Vzz_1e21_V_per_m2": 2.93, "asymmetry": 0.07, "isotope": "2H", "quadrupole_coupling_size_MHz": 0.203, "highest_NQR_line_MHz": 0.155}, "H10": {"Vzz_1e21_V_per_m2": 2.71, "asymmetry": 0.08, "isotope": "2H", "quadrupole_coupling_size_MHz": 0.187, "highest_NQR_line_MHz": 0.144}, "H11": {"Vzz_1e21_V_per_m2": 2.75, "asymmetry": 0.09, "isotope": "2H", "quadrupole_coupling_size_MHz": 0.19, "highest_NQR_line_MHz": 0.147}, "H12": {"Vzz_1e21_V_per_m2": 2.74, "asymmetry": 0.09, "isotope": "2H", "quadrupole_coupling_size_MHz": 0.189, "highest_NQR_line_MHz": 0.146}, "H13": {"Vzz_1e21_V_per_m2": 3.01, "asymmetry": 0.04, "isotope": "2H", "quadrupole_coupling_size_MHz": 0.208, "highest_NQR_line_MHz": 0.158}}}, "structure": {"cell": {"a": 9.127, "b": 9.641, "c": 9.696, "alpha": 92.02, "beta": 71.76, "gamma": 65.88}, "sites": [["V", "2i", 0.0901, 0.1971, 0.4419], ["C", "2i", 0.0323, 0.1899, 0.76], ["C", "2i", 0.1483, 0.3836, 0.1999], ["C", "2i", 0.2097, 0.528, 0.5024], ["C", "2i", 0.3235, 0.2738, 0.133], ["C", "2i", 0.3289, 0.933, 0.999], ["C", "2i", 0.3459, 0.763, 0.6268], ["C", "2i", 0.3404, 0.6709, 0.7338], ["C", "2i", 0.3911, 0.4299, 0.4269], ["C", "2i", 0.4036, 0.1596, 0.2079], ["C", "2i", 0.4058, 0.8186, 0.0728], ["C", "2i", 0.4226, 0.2836, -0.0071], ["C", "2i", 0.4223, 0.9428, 0.8597], ["C", "2i", 0.4385, 0.2357, 0.6004], ["C", "2i", 0.495, 0.4506, 0.2993], ["O", "2i", 0.0709, 0.8317, 0.8897], ["O", "2i", 0.0634, 0.0775, 0.3484], ["O", "2i", 0.1074, 0.1331, 0.6067], ["O", "2i", 0.1396, 0.6476, 0.4448], ["O", "2i", 0.1893, 0.5966, 0.9257], ["O", "2i", 0.3171, 0.1533, 0.3438], ["N", "2i", 0.0431, 0.3783, 0.3245], ["N", "2i", 0.1194, 0.501, 0.6234], ["N", "2i", 0.1915, 0.7016, 0.8566], ["N", "2i", 0.4922, 0.2998, 0.4709], ["H", "2i", 0.0378, 0.0939, 0.8181], ["H", "2i", 0.099, 0.2485, 0.7947], ["H", "2i", 0.1021, 0.7262, 0.212], ["H", "2i", 0.0974, 0.4792, 0.1452], ["H", "2i", 0.1949, 0.0147, 0.051], ["H", "2i", 0.2444, 0.8644, 0.6142], ["H", "2i", 0.3298, 0.8136, 0.182], ["H", "2i", 0.3599, 0.3735, 0.9387], ["H", "2i", 0.3629, 0.0299, 0.8013], ["H", "2i", 0.3554, 0.1853, 0.5867], ["H", "2i", 0.3679, 0.3267, 0.6984], ["H", "2i", 0.4464, 0.8537, 0.3896], ["H", "2i", 0.4539, 0.5394, 0.2366]], "relaxed_in": "r²SCAN+rVV10", "starting_structure": "a measured one from the Crystallography Open Database"}, "ground_state": {"method": "r²SCAN+rVV10", "program": "dft", "energy_above_hull_meV_per_atom": 334, "magnetic_order": "none"}, "notes_on_the_results": {"notes": ["By Löwdin's projections, V's d orbitals hold 3.28 electrons, and dxy + dx²−y² − (dxz + dyz)/2 − dz² is +0.02, with z along the axis of Vzz. These counts move charge from anions to cations, so they compare only between sites with like neighbours, and to about 0.03 electron. A positive imbalance makes Vzz more positive, but uneven p orbitals, which aren't counted, often outweigh it.", "Where the asymmetry is near 1, Vzz's sign and axis say little.", "The remaining notes are on the crystal's structure and ground state.", "Its volume ends 8% smaller than in the measured structure from which it began. The calculation leaves out thermal and zero-point expansion.", "In our tests on crystals of molecules, so narrow a gap in r²SCAN+rVV10 was typically 25 to 40% narrower than HSE06's."]}, "run_times": {"this_property": ["r²SCAN+rVV10 single point with electric field gradients (76 atoms, 60 k-points): 43 s on 16 vCPUs (Intel Xeon).", "r²SCAN+rVV10 single point (76 atoms, 60 k-points): 93 s on 16 vCPUs (Intel Xeon).", "Together these used 36 vCPU-minutes."]}}